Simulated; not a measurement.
{"step": "MoO(PhEt)* → MoO* + PhEt*", "abbreviations": {"PhEt": "ethylbenzene, C8H10"}, "face": "Mo(321)", "about": "Part of a network of reactions for the thermal atomic layer deposition of Mo on itself. The slab was cut from the crystal at rev-vdW-DF2's lattice (a = 3.149 Å), and is 8.2 Å thick, with its lowest 45% of atoms held. It has narrow (110) terraces, between close-packed steps. In rev-vdW-DF2's tests of this slab with Cl, CO and an adatom, a finer k-mesh than the energies' moved an energy of adsorption by up to 0.02 eV (0.9%), a wider cell (where the site was the same) by 0.010 eV (0.5%), and more held layers by 0.007 eV (0.4%), where the percentages are of those energies' mean size.", "method": "Plane-wave PAW DFT in our DFT code. rev-vdW-DF2 made the structures and vibrations, from starts that learned potentials proposed, and r²SCAN+rVV10, optB88-vdW and RPBE are single points on those structures. optB88-vdW is close kin to rev-vdW-DF2, so their agreement shows little, and RPBE has no dispersion, so it binds large fragments too weakly. A star marks what is adsorbed. Each fragment is alone in its cell on a clean face, where a film that grows is crowded and rough. Energies are electronic, with no zero-point energy unless they say so. The slab is Mo99, with its lowest 45 atoms held, in a cell of 1.67 nm² by 25 Å, with a dipole correction. Its k-mesh is 2×2 shifted for structures and 2×2 shifted for energies, which are extrapolated from a Gaussian smearing of 0.2 eV. Each energy had a search for lower electronic states. rev-vdW-DF2's also tested for a magnet, and the other methods have spin only where it found one. Wavenumbers are with the slab held still, so by the reduced mass the stretch of a bond to one of its atoms is too low, by up to about half where that atom is much the lighter. Reactants and products are each at their lowest found, and apart, from runs that aren't among those timed here. Atoms count as bonded within 1.22 times the sum of their covalent radii plus 0.1 Å, and hollows of different stacking aren't told apart.", "search": "The learned potential PET-MAD began 32 scans, and refined the lowest, which it also tried at 24 other places. Another learned potential climbed from 32 copies of the lowest tops. DFT tried 4 of the lowest paths, and a lower one may exist. Moves between sites and conformers are taken to be faster than the step. One calculator jumped between all these structures, which is the likely cause of any warning on its trajectory's energy.", "known_errors": ["Against 15 barriers of small molecules on Ru, Rh, Ir and NiAl, derived from measurements (three are those of functionals that match molecular beams, one of them RPBE), the mean absolute error was 0.41 eV (46% of the mean size) in rev-vdW-DF2, 0.50 (55%) in r²SCAN+rVV10, 0.35 (39%) in optB88-vdW and 0.16 (18%) in RPBE. On average rev-vdW-DF2 put the 7 from the gas 0.56 eV (77%) too low, the 5 splittings on the surface 0.29 eV (31%) too low and the 3 recombinations 0.28 eV (22%) too high. In rev-vdW-DF2, 29 differences between them of over 0.2 eV (0.87 on average) were 58% off, and 86% had the right sign. So rev-vdW-DF2 missed our pass mark (0.2 eV and 25%, with differences under 50% off and 85% right in sign). RPBE met it. Trends between faces are barely tested. No measured case had a halogen, a precursor or a large ligand, or was on Mo or a silicide.", "In all 26 whole reactions that were checked against tabulated enthalpies (of metal halides, carbonyls and RuO₄), all four methods put the way from the gaseous precursor to the film too far uphill, by a mean 1.6 to 1.9 eV a molecule (47% to 57% of the mean size). Their spread doesn't show this error, and how it's shared among the steps is unknown.", "A random 162 steps were searched again on PET-MAD alone, about three times as hard and from another seed. In rev-vdW-DF2 its top was over 0.1 eV lower (about 14% of a typical barrier) in 24, and that much higher in 11. Only 10 of the lower ones were converged saddles that lead to the products, and those were at most 0.5 eV lower.", "As a test of the program alone, VASP made r²SCAN+rVV10 single points on the same structures for 1099 steps of smaller fragments without spin. Its barriers differed from our DFT code's by a mean 0.004 eV (0.6% of their mean size), and by at most 0.03."], "outcome": "The top is a saddle that was converged on DFT's forces, with a negative curvature along its mode. DFT relaxations from its two sides gave the structures before and after it. Those could stop at 0.05 eV/Å, so either may be a shelf and no true minimum.", "top_above_the_reactants_eV": {"rev-vdW-DF2": 0.74, "r²SCAN+rVV10": 0.82, "optB88-vdW": 0.62, "RPBE": 0.52, "range": "0.30 eV, 44% of their mean size (0.20 eV without RPBE)"}, "reaction_energy_eV": {"rev-vdW-DF2": 0.06, "r²SCAN+rVV10": 0.05, "optB88-vdW": 0.05, "RPBE": -0.15, "range": "0.21 eV, of values near zero (0.01 eV without RPBE)", "signs": "differ, but only by RPBE's"}, "rates": {"about": "By transition-state theory, at kT/h over the highest in free energy of the top and the two sides, with no tunnelling, diffusion or count of equivalent paths. Where two fragments meet, a constant is per site, and is to be multiplied by both coverages. The adsorbate's atoms vibrate harmonically on a rigid slab, with imaginary modes and those under 50 cm⁻¹ raised to that, which understates the entropy of what is loosely bound.", "°C": [200, 300, 400], "forward": {"rev-vdW-DF2_zero_point_change_to_the_top_eV": 0.05, "rev-vdW-DF2_prefactor_over_the_top_at_300_°C_per_s": "5.0e+12", "log10_rate_constant_per_s": {"rev-vdW-DF2": [4.3, 5.8, 6.8], "r²SCAN+rVV10": [3.4, 5.0, 6.2], "optB88-vdW": [5.5, 6.8, 7.7], "RPBE": [6.6, 7.7, 8.4], "range": [3.2, 2.7, 2.2], "range_without_RPBE": [2.1, 1.8, 1.5]}}, "backward": {"rev-vdW-DF2_zero_point_change_to_the_top_eV": 0.03, "rev-vdW-DF2_prefactor_over_the_top_at_300_°C_per_s": "2.9e+12", "log10_rate_constant_per_s": {"rev-vdW-DF2": [4.9, 6.2, 7.1], "r²SCAN+rVV10": [3.9, 5.4, 6.5], "optB88-vdW": [6.0, 7.2, 8.0], "RPBE": [5.0, 6.3, 7.2], "range": [2.1, 1.8, 1.5], "range_without_RPBE": [2.1, 1.8, 1.5]}}}, "in_rev-vdW-DF2": {"apart": {"MoO(PhEt)*": "Mo to 6 Mo; C to 2 Mo (×4); C to 1 Mo (×2); O to 2 Mo", "MoO*": "Mo to 6 Mo; O to 2 Mo", "PhEt*": "C to 1 Mo (×3); H to 1 Mo; C to 2 Mo (×4)"}, "along_the_path": {"before": {"eV_against_the_top_on_the_structures_mesh": -0.57, "parting_Mo1–C16_Å": 2.3, "bonded": "Mo to 6 Mo; C to 1 Mo (×5); H to 1 Mo; C to 2 Mo (×2); O to 2 Mo"}, "top": {"eV_against_the_top_on_the_structures_mesh": 0.0, "parting_Mo1–C16_Å": 3.21, "bonded": "Mo to 6 Mo; H to 1 Mo; C to 1 Mo (×4); C to 2 Mo; O to 2 Mo"}, "after": {"eV_against_the_top_on_the_structures_mesh": -0.19, "parting_Mo1–C16_Å": 3.69, "bonded": "Mo to 6 Mo; H to 1 Mo; C to 1 Mo (×5); C to 2 Mo; O to 2 Mo"}}, "at_the_top": {"bonds_to_the_slab_Å": {"Mo1–Mo(s)": [2.38, 2.61, 2.78, 2.83, 2.96, 3.07], "H4–Mo(s)": [2.16], "C9–Mo(s)": [2.25], "C10–Mo(s)": [2.5, 2.51], "C12–Mo(s)": [2.24], "C14–Mo(s)": [2.49], "C18–Mo(s)": [2.46], "O20–Mo(s)": [2.03, 2.07]}, "own_bonds_Å": {"C2–C6": 1.53, "C6–C9": 1.51, "C9–C10": 1.47, "C10–C12": 1.46, "C12–C14": 1.42, "C14–C16": 1.42, "C9–C18": 1.42, "C16–C18": 1.43, "Mo1–O20": 2.06}, "bader_charge_e": -1.47, "bader_charges_e": {"Mo1": 0.29, "C2": -0.04, "C6": 0.07, "C9": -0.15, "C10": -0.21, "C12": -0.18, "C14": -0.1, "C16": -0.1, "C18": -0.13, "O20": -1.11}, "work_function_eV": {"clean": 4.46, "with_it": 3.93}, "d_band_centre_of_the_bonded_atoms_when_clean_eV": -0.18, "largest_move_of_a_slab_atom_Å": 0.14, "wavenumbers_cm-1": "77i 53 105 108 130 139 143 164 203 223 260 283 297 338 358 368 386 459 488 522 547 609 684 703 727 770 783 843 863 930 958 959 980 1009 1050 1075 1108 1151 1219 1248 1287 1295 1308 1337 1392 1406 1412 1419 1446 1490 2662 2874 2896 2945 2958 2996 3063 3083 3085 3102", "structure_Å": "Mo1 0.00 0.00 0.66; C2 -0.41 5.88 2.55; H3 0.03 6.58 3.27; H4 -0.45 6.46 1.59; H5 0.29 5.02 2.50; C6 -1.83 5.46 2.94; H7 -1.89 5.35 4.04; H8 -2.53 6.26 2.66; C9 -2.31 4.16 2.31; C10 -3.72 3.99 1.95; H11 -4.32 4.90 1.92; C12 -4.41 2.76 2.32; H13 -5.44 2.78 2.69; C14 -3.63 1.58 2.37; H15 -4.06 0.62 2.64; C16 -2.21 1.70 2.26; H17 -1.62 0.78 2.42; C18 -1.55 2.96 2.36; H19 -0.50 2.97 2.67; O20 0.69 -1.78 1.45; Mo(s) 2.04 0.58 -1.40; Mo(s) -0.36 -0.82 -1.55; Mo(s) -2.37 0.81 -0.66; Mo(s) 0.01 2.23 -0.69; Mo(s) -0.20 -3.02 0.12; Mo(s) 2.23 -1.55 0.07; Mo(s) 0.45 5.24 0.05; Mo(s) -2.02 3.84 0.11; Mo(s) -4.28 2.40 0.11"}}, "notes": ["Whatever has over nine atoms other than H is in a wider cell than the rest. Each energy is taken against its own cell's clean slab."], "notes_on_the_results": {"doubts": ["MoO(PhEt)* has a ring that lies on the slab, and holds its Mo by only one carbon, so it's well on the way to splitting."]}, "run_times": ["a search for a fragment's poses with the learned potential PET-MAD (119 atoms): 1,296 s on 16 vCPUs (AMD EPYC).", "a search for a step's saddles with the learned potential PET-MAD (119 atoms): 1,847 s on 16 vCPUs (Intel Xeon).", "rev-vdW-DF2 search for a saddle and its ends in our DFT code, with the learned potential PET-MAD choosing the steps, 2 runs (119 atoms): 3,186 to 3,345 s each on 16 vCPUs (Intel Xeon).", "rev-vdW-DF2 relaxation of a slab in our DFT code (99 atoms): 82 s on 16 vCPUs (AMD EPYC).", "rev-vdW-DF2 single point on a slab in our DFT code, with a search for lower electronic states, 3 runs (99 to 119 atoms): 57 to 800 s each on 16 vCPUs (AMD EPYC).", "r²SCAN+rVV10 single point on a slab in our DFT code, with a search for lower electronic states, 2 runs (99 to 119 atoms): 197 to 346 s each on 16 vCPUs (AMD EPYC).", "optB88-vdW single point on a slab in our DFT code, with a search for lower electronic states, 2 runs (99 to 119 atoms): 79 to 90 s each on 16 vCPUs (AMD EPYC, Intel Xeon).", "RPBE single point on a slab in our DFT code, with a search for lower electronic states, 2 runs (99 to 119 atoms): 51 to 65 s each on 16 vCPUs (AMD EPYC).", "searches for saddles and their ends with a learned potential, and not DFT (119 atoms): 41 s on one shared H100.", "rev-vdW-DF2 force constants of an adsorbate by finite differences in our DFT code, 4 runs (119 atoms): 1,192 to 1,557 s each on 16 vCPUs (AMD EPYC)."]}